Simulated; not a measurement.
{"series": "Loss of an alkene from OEt in Si(OEt)Z3, in the gas", "what_changes": "the ligand Z, which stays", "about": "These values are gathered from the members' own records, and the series may have further members that aren't given here. A pair of members is compared in the methods that have both. The methods disagree on it if two put it in opposite orders, each by more than any stated margin, and it's otherwise too close to tell if one is within that margin. Signs are counted likewise. A percentage is null where the mean size is within the margin. Agreement between methods doesn't show that they're right.", "quantities": [{"quantity": "the reaction's enthalpy at 298 K, in kJ/mol", "methods_and_checks": ["Single points, in Gaussian bases, on PBE0-D3(BJ) structures, with shared vibrational and spin–orbit terms. CCSD(T) is in a triple-zeta basis, with MP2's correction to quadruple zeta. A member may never have been made. The check that follows covers only the members that are marked as within it. On 16 measured enthalpies of reductive elimination (of H2, CH4, SiH4 or a halogen, mostly from groups 13 and 14), ωB97M-V is off by a mean of 11 kJ/mol (3.7%), and passes the marks that were set beforehand."], "members": [{"member": "SiH3(OEt) (Z = H)", "ωB97M-V": 58.1, "PBE0-D3(BJ)": 70.3, "r²SCAN-D4": 64.0, "ωB97M(2)": 59.5, "CCSD(T)": 52.7}, {"member": "SiMe3(OEt) (Z = Me)", "ωB97M-V": 57.3, "PBE0-D3(BJ)": 69.3, "r²SCAN-D4": 62.6, "ωB97M(2)": 58.4, "CCSD(T)": 52.2}, {"member": "SiF3(OEt) (Z = F)", "ωB97M-V": 57.8, "PBE0-D3(BJ)": 69.4, "r²SCAN-D4": 63.1, "ωB97M(2)": 58.8, "CCSD(T)": 51.7}, {"member": "Si(NMe2)3(OEt) (Z = NMe2, dimethylamido)", "ωB97M-V": 60.8, "PBE0-D3(BJ)": 71.5, "r²SCAN-D4": 64.8, "ωB97M(2)": 60.9, "CCSD(T)": 55.3}, {"member": "Si(OMe)3(OEt) (Z = OMe, methoxo)", "ωB97M-V": 57.1, "PBE0-D3(BJ)": 68.6, "r²SCAN-D4": 62.0, "ωB97M(2)": 57.5, "CCSD(T)": 51.5}, {"member": "Si(OEt)4 (Z = OEt, ethoxo)", "ωB97M-V": 58.5, "PBE0-D3(BJ)": 69.8, "r²SCAN-D4": 63.0, "ωB97M(2)": 58.6, "CCSD(T)": 52.7}], "agreement": {"margin": 4.0, "all methods": {"on_each_member's_sign": {"agree": 6, "disagree": 0}, "on_each_pair's_order": {"agree": 0, "disagree": 0, "too_close_to_tell": 15}}, "PBE0-D3(BJ) against ωB97M-V": {"on_each_member's_sign": {"agree": 6, "disagree": 0}, "on_each_pair's_order": {"agree": 0, "disagree": 0, "too_close_to_tell": 15}, "mean_difference": 11.5, "mean_absolute_difference_as_percent_of_the_mean_size": 19.8, "mean_absolute_difference_in_changes_between_members_as_percent_of_their_mean_size": null}, "r²SCAN-D4 against ωB97M-V": {"on_each_member's_sign": {"agree": 6, "disagree": 0}, "on_each_pair's_order": {"agree": 0, "disagree": 0, "too_close_to_tell": 15}, "mean_difference": 4.98, "mean_absolute_difference_as_percent_of_the_mean_size": 8.6, "mean_absolute_difference_in_changes_between_members_as_percent_of_their_mean_size": null}, "ωB97M(2) against ωB97M-V": {"on_each_member's_sign": {"agree": 6, "disagree": 0}, "on_each_pair's_order": {"agree": 0, "disagree": 0, "too_close_to_tell": 15}, "mean_difference": 0.683, "mean_absolute_difference_as_percent_of_the_mean_size": 1.2, "mean_absolute_difference_in_changes_between_members_as_percent_of_their_mean_size": null}, "CCSD(T) against ωB97M-V": {"on_each_member's_sign": {"agree": 6, "disagree": 0}, "on_each_pair's_order": {"agree": 0, "disagree": 0, "too_close_to_tell": 15}, "mean_difference": -5.58, "mean_absolute_difference_as_percent_of_the_mean_size": 9.6, "mean_absolute_difference_in_changes_between_members_as_percent_of_their_mean_size": null}}}, {"quantity": "the saddle point's enthalpy over the separate reactants at 298 K, in kJ/mol", "methods_and_checks": ["Single points, in Gaussian bases, on PBE0-D3(BJ) structures, with shared vibrational and spin–orbit terms. CCSD(T) is in a triple-zeta basis, with MP2's correction to quadruple zeta. A member may never have been made. The check that follows covers only the members that are marked as within it. A check on 9 measured activation energies (of β-hydride elimination from alkyls of B, Al and Ga, and of the decay of SiH4, Si2H6 and GeH4) missed its marks, as only 5 gave a saddle in PBE0. With ωB97M-V added for such saddles, 9 of the same cases give one, and ωB97M-V is off by a mean of 10 kJ/mol (6.3%), and most on Si2H6, whose saddle lies under its products. Its changes between like molecules are 83% off, and too few are clear for a verdict."], "members": [{"member": "SiH3(OEt) (Z = H)", "ωB97M-V": 262.0, "PBE0-D3(BJ)": 257.5, "r²SCAN-D4": 242.4, "ωB97M(2)": 264.3, "CCSD(T)": 266.8}, {"member": "SiMe3(OEt) (Z = Me)", "ωB97M-V": 267.0, "PBE0-D3(BJ)": 262.9, "r²SCAN-D4": 248.5, "ωB97M(2)": 268.5, "CCSD(T)": 270.3}, {"member": "SiF3(OEt) (Z = F)", "ωB97M-V": 242.7, "PBE0-D3(BJ)": 240.9, "r²SCAN-D4": 227.4, "ωB97M(2)": 246.1, "CCSD(T)": 250.8}, {"member": "Si(NMe2)3(OEt) (Z = NMe2, dimethylamido)", "ωB97M-V": 267.5, "PBE0-D3(BJ)": 263.6, "r²SCAN-D4": 248.6, "ωB97M(2)": 268.7, "CCSD(T)": 271.0}, {"member": "Si(OMe)3(OEt) (Z = OMe, methoxo)", "ωB97M-V": 259.9, "PBE0-D3(BJ)": 256.8, "r²SCAN-D4": 242.0, "ωB97M(2)": 261.5, "CCSD(T)": 265.3}, {"member": "Si(OEt)4 (Z = OEt, ethoxo)", "ωB97M-V": 261.1, "PBE0-D3(BJ)": 257.9, "r²SCAN-D4": 242.7, "ωB97M(2)": 261.8, "CCSD(T)": 265.6}], "agreement": {"margin": 4.0, "all methods": {"on_each_member's_sign": {"agree": 6, "disagree": 0}, "on_each_pair's_order": {"agree": 10, "disagree": 0, "too_close_to_tell": 5}}, "PBE0-D3(BJ) against ωB97M-V": {"on_each_member's_sign": {"agree": 6, "disagree": 0}, "on_each_pair's_order": {"agree": 11, "disagree": 0, "too_close_to_tell": 4}, "mean_difference": -3.43, "mean_absolute_difference_as_percent_of_the_mean_size": 1.3, "mean_absolute_difference_in_changes_between_members_as_percent_of_their_mean_size": 11.8}, "r²SCAN-D4 against ωB97M-V": {"on_each_member's_sign": {"agree": 6, "disagree": 0}, "on_each_pair's_order": {"agree": 11, "disagree": 0, "too_close_to_tell": 4}, "mean_difference": -18.1, "mean_absolute_difference_as_percent_of_the_mean_size": 7.0, "mean_absolute_difference_in_changes_between_members_as_percent_of_their_mean_size": 16.8}, "ωB97M(2) against ωB97M-V": {"on_each_member's_sign": {"agree": 6, "disagree": 0}, "on_each_pair's_order": {"agree": 11, "disagree": 0, "too_close_to_tell": 4}, "mean_difference": 1.78, "mean_absolute_difference_as_percent_of_the_mean_size": 0.7, "mean_absolute_difference_in_changes_between_members_as_percent_of_their_mean_size": 11.6}, "CCSD(T) against ωB97M-V": {"on_each_member's_sign": {"agree": 6, "disagree": 0}, "on_each_pair's_order": {"agree": 10, "disagree": 0, "too_close_to_tell": 5}, "mean_difference": 4.93, "mean_absolute_difference_as_percent_of_the_mean_size": 1.9, "mean_absolute_difference_in_changes_between_members_as_percent_of_their_mean_size": 20.5}}}]}